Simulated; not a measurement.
{"material": "amorphous Si₈₉B₁₁ at 2.244 g/cm³", "nominal_atomic_percent": {"B": 11.0, "Si": 89.0}, "how_its_cells_were_made": "Learned potentials (NEPs) cooled 6 melts of about 100 atoms (starting temperature 2500 to 2900 K) at 5.4 to 360 K/ps, at the stated density. Of several coolings of each, the amorphous one of lowest energy was annealed by the learned potential PET-MAD. The amorphous ones were 3 from NEP89 and 3 from the NEP fitted to PBEsol. VASP, in r²SCAN+rVV10 without spin, then relaxed each glass's atoms at 0 K. Springs hindered gas molecules from forming while it was hot. The density is an input. So fast a quench leaves far more dangling bonds than a real film has, and the composition may really crystallise or unmix.", "cell": "Number 6 of 6. One cell's values scatter about the glass's.", "atoms_in_the_cell": {"B": 10, "Si": 87}, "structure": {"method": "A learned potential's quench, last relaxed in r²SCAN+rVV10 by our DFT code.", "cubic_cell_side_angstrom": 12.36, "positions_angstrom": {"B": [[9.9, 10.6, 2.15], [9.62, 1.21, 6.64], [6.08, 0.89, 3.5], [8.37, 11.95, 8.53], [9.57, 0.89, 8.43], [3.56, 9.55, 3.93], [6.8, 8.73, 1.06], [10.06, 11.58, 8.66], [10.83, 0.2, 7.4], [8.07, 0.99, 7.46]], "Si": [[1.99, 6.61, 2.09], [3.03, 11.16, 9.77], [6.48, 3.04, 11.98], [8.59, 9.87, 0.74], [5.32, 6.2, 3.2], [7.08, 8.11, 2.94], [9.02, 11.85, 3.51], [7.15, 11.63, 6.7], [0.42, 0.56, 7.22], [8.8, 6.7, 5.84], [10.99, 10.43, 10.09], [8.1, 3.68, 4.03], [2.64, 0.5, 2.45], [10.04, 2.86, 12.13], [2.93, 3.18, 7.76], [9.98, 2.57, 9.7], [2.58, 4.81, 11.32], [1.58, 4.55, 6.35], [1.24, 1.96, 8.91], [10.24, 11.61, 5.53], [11.13, 6.79, 12.15], [0.61, 6.94, 8.9], [3.23, 0.71, 4.72], [1.01, 1.2, 5.05], [4.71, 8.4, 8.4], [11.07, 3.39, 3.58], [5.51, 11.87, 0.0], [12.02, 10.09, 4.86], [12.09, 5.18, 7.59], [2.01, 11.18, 7.53], [4.95, 0.6, 1.91], [3.35, 7.49, 3.85], [5.38, 9.57, 12.27], [2.07, 4.27, 2.66], [8.21, 8.02, 9.76], [3.08, 6.31, 5.9], [12.04, 3.66, 9.39], [1.35, 2.33, 1.51], [9.31, 7.34, 3.63], [9.81, 8.72, 11.34], [10.9, 9.02, 3.03], [3.17, 9.06, 11.61], [0.77, 9.32, 6.84], [9.1, 10.42, 7.16], [9.31, 8.21, 7.68], [9.59, 5.1, 2.8], [7.27, 5.27, 12.08], [2.44, 7.79, 7.62], [9.91, 4.85, 6.78], [6.24, 9.29, 10.04], [0.06, 7.91, 1.49], [3.97, 4.4, 9.47], [1.76, 0.57, 10.77], [9.77, 2.87, 5.48], [0.09, 11.46, 11.82], [1.33, 9.72, 0.56], [7.82, 11.86, 12.06], [5.14, 5.3, 6.49], [5.41, 6.12, 8.65], [0.49, 11.83, 3.44], [0.37, 5.54, 10.76], [7.43, 5.84, 9.81], [6.85, 5.53, 4.97], [11.38, 2.0, 1.57], [4.38, 3.95, 2.9], [5.47, 9.92, 6.66], [6.84, 11.62, 4.34], [8.54, 4.15, 8.62], [3.47, 6.72, 0.14], [2.62, 2.5, 11.99], [11.55, 8.71, 8.47], [5.61, 9.6, 4.25], [6.89, 2.54, 7.98], [7.86, 1.58, 2.83], [9.53, 5.1, 0.45], [5.87, 6.81, 0.91], [5.51, 2.53, 9.91], [5.01, 2.98, 6.64], [2.41, 10.51, 2.52], [4.96, 0.19, 10.16], [4.97, 2.24, 4.46], [4.59, 2.7, 0.91], [0.86, 3.48, 4.45], [11.32, 11.97, 1.55], [7.03, 11.49, 9.88], [8.17, 1.69, 0.49], [3.51, 10.84, 5.6]]}}, "density": {"method": "It's an input.", "g_per_cm3": 2.24}, "pressure": {"method": "The static pressure at that density, in r²SCAN+rVV10 by our DFT code.", "known_error": "It was within 1.5 GPa of VASP's in 19 films. It depends on the quench, and isn't a prediction of a deposited film's stress.", "gpa": -2.3}, "thermal_conductivity": {"method": "Calculated by the harmonic theory of Allen and Feldman, in r²SCAN+rVV10 without spin, by our plane-wave PAW DFT code. That relaxed the cell's atoms again at its volume, to 0.003 eV/Å, and found its force constants by perturbation theory, at 500 eV and the k-point (¼, ¼, ¼). They were interpolated to 4×4×4 wavevectors. The long-ranged forces of the Born charges are left out in this cell, where the filled and empty levels at that k-point, which may be a defect's, lie within 0.5 eV, and the levels there are smeared by 0.05 eV. A mode's diffusivity sums its couplings to the others by the heat flux, and we gave that sum's delta function a Gaussian's standard deviation of 1.2 meV, which is four spacings of the lower half of the modes. The modes have Bose–Einstein statistics, and the structure is frozen at every temperature. Anharmonicity, the long free paths of sound waves, any electrons' heat and a film's interfaces are left out.", "known_error": "It failed its check, and can read far too low. For 17 films of silicon nitride, silicon and carbon at room temperature, it gave a median 0.7 of the measured value, and 0.4 to 1.0 for eight in ten. It told them apart no better than one constant does. Hydrogenated silicon came out at a third of the measured value, and a bulk diamond-like carbon at under a tenth. Three carbon films read 0.8 to 1.5 at room temperature, and 0.4 to 0.9 at 100 K.", "cautions": ["Some of these results are doubtful; see the notes after them."], "at_300_k_w_per_m_k": 0.786, "along_x_y_and_z_at_300_k_w_per_m_k": [0.796, 0.809, 0.753], "by_temperature_w_per_m_k": {"100 K": 0.473, "150 K": 0.623, "200 K": 0.707, "250 K": 0.756, "300 K": 0.786, "400 K": 0.819, "500 K": 0.836, "600 K": 0.845}, "notes_on_the_results": {"cautions": ["In this cell, halving or doubling the Gaussian changes the value at 300 K by 15%.", "In this cell, halving or doubling the Gaussian changes the value at 100 K by 23%."]}}, "run_times": ["r²SCAN+rVV10 relaxation, perturbation theory and Allen–Feldman sums in our DFT code (97 atoms): 632 s on 16 vCPUs (AMD EPYC)."]}